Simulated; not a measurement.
{"material": "amorphous SiO₂/largely crystalline HfO₂ with an oxide layer of 75% Th and 25% Mo", "family": "dipole layers between amorphous silica and largely crystalline hafnia", "design": {"dopant": "Mo", "codopant": "Th", "share": 75}, "added_cations_1e14_per_cm2": {"Mo": 1.81, "Th": 5.44}, "method": "Learned potentials made this structure. NEP89 quenched the two films, and PET-MAD relaxed them, and then, with every mass set to 25 u, melted the middle of the stack at 5000 K, held it at 3200 K for 4.5 ps, cooled it to 1400 K in 9 ps and then to 100 K, and relaxed it. r²SCAN at 500 eV (PAW, Γ point, dipole correction) then relaxed it for up to 12 steps, towards 0.12 eV/Å. Atoms tagged 0 stayed where the potentials put them, and those tagged 2 moved as one body. The undoped stacks' and crystalline oxides' values were calculated beforehand in the DFT code, with the same PAW files. A threshold shift is the vacuum step of a blank, which is the same stack with a layer of HfO₂, less this stack's.", "check_against_measurements": "This method missed its check: for six elements, differences between mean shifts were 0.32 V off, where 0.25 was allowed and predicting no change gives 0.44. That supports a large change's direction, and not its size. The other quantities are unchecked. No measured shift was compared for Mo. No measured shift was compared for Th.", "limits": "There is no silicon channel, gate metal or fixed charge, and the layer was put at the interface by hand. The potentials have no explicit long-range electrostatics. PET-MAD's energies favour large dipoles more than r²SCAN's do, so it probably exaggerates differences between layers. The slab's free faces can set its gap. The melt's height is fixed by an assumed volume for each oxide, which the added thickness mostly repeats.", "note": "This is one small glass. Its step scatters from glass to glass by 0.6 to 1.2 V, depending on the layer, so only the mean of many is a prediction. A state's shares are as the DFT code divides it among the atoms, and another division would give other shares.", "zero_of_the_shifts": "The blank only adds HfO₂ to HfO₂, which should shift nothing, yet its vacuum step lies 0.26 ± 0.05 V from that of the stack with no layer, for an unknown cause. So the zero of these shifts is unsure by about that much, and those from the blank were mostly more negative than the measured ones.", "threshold_shift_of_all_cells_V": {"mean": -0.302, "standard_error": 0.068, "cells": 125, "mean_from_the_stack_with_no_layer": -0.033}, "r2SCAN": {"vacuum_step_hafnia_less_silica_eV": -0.761, "slab_gap_eV": 2.318, "highest_filled_state_shares": {"Si": 0.0, "O": 0.95, "Hf": 0.04, "Mo": 0.0, "Th": 0.0}, "lowest_empty_state_shares": {"Si": 0.02, "O": 0.38, "Hf": 0.0, "Mo": 0.58, "Th": 0.02}, "threshold_shift_V": -0.48, "largest_force_left_eV_per_angstrom": 0.194, "dopants": {"Mo": {"effective_coordination_number": 4.11, "oxygen_bond_angstrom": 1.791, "share_of_its_oxygens_on_Si": 0.33, "share_of_its_oxygens_on_Hf": 0.11}, "Th": {"effective_coordination_number": 5.98, "oxygen_bond_angstrom": 2.357, "share_of_its_oxygens_on_Si": 0.3, "share_of_its_oxygens_on_Hf": 0.63}}, "Si_O_Si_bridges": 41, "oxygens_on_one_Si": 14, "O_O_bonds": 0}, "structure_from_the_learned_potentials": {"cell_angstrom": [10.5, 10.5, 30.0], "elements": "Si Si O O O O Si Si O Si Si Si O O Si O O O O O Si Si Si O Si Si O O Si Si O Si O O O O O Si Si O O O O O O O O O O O Si O Si O O O Si O O O Si O O O O O O O O Si Si O O O O O Hf Hf Hf O O O Hf O O O O O Hf O Hf O Hf O O O O Hf O O Hf O Hf Hf Hf O O Hf Hf O Hf O O O O O Hf O O O O O Hf Hf Hf O Hf O Hf O O O O O O Hf O O O O O Hf O Hf O O Mo Th Th O Th O O O O Th Mo O Th O O O O O O O Th O O O", "tags": "11101110100010000010101010011111000100001110011001001010010111100110010111211111121212222121212112221222111211222212111221212112221111222222112111111111111111111111111111", "positions_angstrom": [[0.452, 1.547, 10.235], [8.076, 1.136, 9.181], [1.786, 5.631, 9.494], [2.651, 1.291, 7.205], [9.271, 7.666, 12.035], [2.586, 9.783, 16.784], [2.771, 9.046, 12.897], [8.625, 1.405, 6.095], [6.8, 6.959, 12.391], [2.862, 2.906, 7.135], [1.826, 6.92, 8.488], [10.411, 3.842, 6.046], [4.972, 5.469, 13.224], [6.499, 3.457, 7.369], [7.624, 4.631, 7.413], [4.256, 3.054, 6.214], [7.015, 5.874, 6.589], [8.949, 10.359, 5.673], [7.466, 9.474, 12.588], [7.37, 8.236, 5.547], [2.413, 0.386, 15.584], [3.783, 0.12, 7.242], [2.025, 4.038, 9.666], [3.461, 9.398, 6.211], [7.672, 8.134, 11.768], [7.291, 8.768, 8.753], [8.755, 1.414, 7.738], [6.649, 6.03, 17.214], [5.554, 7.247, 16.884], [7.651, 3.949, 10.28], [3.332, 2.175, 12.986], [6.487, 5.394, 12.635], [2.096, 7.242, 5.342], [6.136, 8.044, 7.863], [7.091, 1.838, 5.609], [2.573, 10.14, 14.084], [9.135, 4.276, 6.958], [0.604, 6.722, 5.829], [6.324, 7.329, 6.4], [3.176, 3.6, 8.594], [0.972, 1.123, 15.798], [0.812, 1.858, 11.835], [7.283, 2.423, 9.77], [7.843, 4.937, 8.976], [9.776, 2.42, 5.463], [7.504, 8.083, 10.175], [1.737, 8.294, 9.372], [1.421, 3.504, 6.628], [3.222, 7.095, 7.665], [8.936, 3.795, 11.265], [3.409, 7.758, 6.187], [8.639, 8.682, 7.794], [4.214, 6.636, 14.077], [4.869, 7.239, 5.678], [2.995, 9.598, 11.366], [10.0, 7.893, 5.564], [8.78, 8.806, 6.146], [1.463, 0.399, 9.718], [7.026, 10.352, 9.001], [6.48, 4.607, 11.21], [1.985, 2.888, 12.419], [1.01, 3.998, 19.147], [0.771, 2.971, 9.475], [5.224, 0.85, 7.018], [3.758, 9.966, 8.703], [8.497, 7.593, 14.759], [2.487, 3.83, 11.207], [0.204, 5.249, 5.209], [0.657, 6.54, 7.447], [2.526, 9.672, 9.785], [5.748, 2.313, 6.497], [9.423, 0.992, 10.147], [8.973, 2.571, 20.896], [8.73, 4.302, 18.906], [7.9, 2.497, 24.786], [9.064, 9.386, 20.082], [7.447, 5.959, 19.344], [4.821, 4.273, 20.696], [5.015, 7.777, 20.681], [5.177, 7.087, 15.297], [1.364, 8.164, 12.87], [2.65, 6.002, 24.78], [10.388, 7.794, 20.585], [10.342, 2.5, 24.729], [2.868, 4.221, 16.612], [7.902, 5.996, 24.781], [2.644, 9.501, 24.783], [10.296, 7.753, 22.772], [9.047, 7.749, 24.359], [9.104, 1.241, 18.839], [6.46, 9.497, 23.258], [0.95, 2.408, 21.162], [9.048, 0.746, 24.361], [8.998, 6.168, 20.656], [7.573, 4.244, 22.969], [6.497, 7.824, 19.343], [0.884, 9.548, 21.164], [3.794, 0.748, 24.359], [5.046, 0.747, 22.774], [7.575, 0.745, 22.973], [2.307, 2.454, 19.666], [5.047, 7.746, 22.772], [3.794, 7.75, 24.356], [3.796, 4.249, 24.36], [10.125, 0.74, 20.604], [3.778, 1.187, 18.783], [6.249, 5.944, 21.114], [1.21, 6.002, 23.253], [7.676, 9.376, 18.538], [0.974, 6.01, 21.012], [6.46, 5.996, 23.258], [7.574, 7.748, 22.971], [5.046, 4.248, 22.776], [10.298, 0.748, 22.773], [1.298, 8.008, 19.025], [10.343, 6.001, 24.726], [1.498, 4.834, 15.333], [8.492, 1.405, 14.622], [6.049, 9.519, 21.256], [2.324, 7.752, 22.964], [2.325, 0.752, 22.967], [6.222, 2.423, 21.041], [6.459, 2.494, 23.259], [7.542, 2.533, 19.387], [1.208, 9.502, 23.253], [8.762, 7.287, 18.191], [5.03, 0.69, 20.589], [10.338, 9.502, 24.728], [1.211, 2.5, 23.256], [2.649, 2.501, 24.784], [6.38, 8.684, 16.887], [3.798, 6.093, 20.455], [9.808, 3.88, 15.552], [3.817, 9.353, 20.073], [5.085, 9.497, 24.726], [9.047, 4.246, 24.356], [5.091, 2.497, 24.732], [5.093, 6.001, 24.732], [7.896, 9.498, 24.791], [2.325, 4.25, 22.969], [3.71, 2.455, 21.07], [10.09, 4.33, 20.589], [10.297, 4.246, 22.77], [2.366, 9.711, 18.73], [8.546, 10.096, 16.831], [1.159, 0.765, 19.131], [10.188, 7.86, 13.589], [8.91, 6.014, 16.335], [7.477, 9.702, 14.841], [5.387, 3.267, 14.992], [4.79, 2.862, 17.188], [6.548, 0.53, 19.198], [5.508, 0.377, 14.411], [7.601, 4.768, 13.664], [1.152, 3.64, 13.589], [9.143, 3.186, 13.371], [5.004, 1.982, 13.838], [6.237, 2.268, 12.692], [2.36, 5.872, 18.552], [2.791, 6.063, 14.528], [3.965, 8.006, 13.204], [0.066, 6.262, 14.361], [6.168, 4.202, 19.189], [4.208, 7.106, 17.793], [0.686, 5.894, 16.872], [10.049, 9.453, 14.268], [9.498, 1.713, 16.673], [3.638, 3.914, 19.001], [3.594, 1.512, 15.729], [7.086, 2.455, 17.332]]}, "structure_after_r2SCAN": {"cell_angstrom": [10.5, 10.5, 30.0], "elements": "Si Si O O O O Si Si O Si Si Si O O Si O O O O O Si Si Si O Si Si O O Si Si O Si O O O O O Si Si O O O O O O O O O O O Si O Si O O O Si O O O Si O O O O O O O O Si Si O O O O O Hf Hf Hf O O O Hf O O O O O Hf O Hf O Hf O O O O Hf O O Hf O Hf Hf Hf O O Hf Hf O Hf O O O O O Hf O O O O O Hf Hf Hf O Hf O Hf O O O O O O Hf O O O O O Hf O Hf O O Mo Th Th O Th O O O O Th Mo O Th O O O O O O O Th O O O", "tags": "11101110100010000010101010011111000100001110011001001010010111100110010111211111121212222121212112221222111211222212111221212112221111222222112111111111111111111111111111", "positions_angstrom": [[0.447, 1.508, 10.149], [8.069, 1.129, 9.174], [1.787, 5.62, 9.485], [2.651, 1.291, 7.205], [9.333, 7.451, 11.862], [2.414, 9.564, 16.671], [2.797, 8.86, 12.772], [8.625, 1.405, 6.095], [6.87, 6.878, 12.393], [2.862, 2.906, 7.135], [1.826, 6.92, 8.488], [10.411, 3.842, 6.046], [5.077, 5.375, 13.281], [6.499, 3.457, 7.369], [7.624, 4.631, 7.413], [4.256, 3.054, 6.214], [7.015, 5.874, 6.589], [8.949, 10.359, 5.673], [7.648, 9.382, 12.438], [7.37, 8.236, 5.547], [2.395, 0.15, 15.455], [3.783, 0.12, 7.242], [2.01, 4.025, 9.648], [3.461, 9.398, 6.211], [7.762, 7.995, 11.685], [7.291, 8.768, 8.753], [8.755, 1.414, 7.738], [6.82, 6.128, 16.99], [5.644, 7.289, 16.809], [7.672, 3.925, 10.259], [3.387, 1.896, 12.752], [6.569, 5.307, 12.651], [2.096, 7.242, 5.342], [6.136, 8.044, 7.863], [7.091, 1.838, 5.609], [2.555, 9.9, 13.979], [9.135, 4.276, 6.958], [0.604, 6.722, 5.829], [6.324, 7.329, 6.4], [3.176, 3.6, 8.594], [1.018, 1.001, 15.59], [0.828, 1.75, 11.739], [7.273, 2.418, 9.726], [7.843, 4.937, 8.976], [9.776, 2.42, 5.463], [7.487, 7.982, 10.112], [1.701, 8.294, 9.336], [1.421, 3.504, 6.628], [3.222, 7.095, 7.665], [8.993, 3.752, 11.179], [3.409, 7.758, 6.187], [8.639, 8.682, 7.794], [4.248, 6.572, 14.003], [4.869, 7.239, 5.678], [3.001, 9.543, 11.296], [10.0, 7.893, 5.564], [8.78, 8.806, 6.146], [1.448, 0.367, 9.617], [7.026, 10.352, 9.001], [6.512, 4.545, 11.214], [2.062, 2.703, 12.305], [0.906, 3.898, 18.717], [0.763, 2.949, 9.421], [5.224, 0.85, 7.018], [3.758, 9.966, 8.703], [8.61, 7.425, 14.657], [2.507, 3.752, 11.161], [0.204, 5.249, 5.209], [0.657, 6.54, 7.447], [2.513, 9.654, 9.745], [5.748, 2.313, 6.497], [9.417, 0.958, 10.114], [8.86, 2.509, 20.53], [8.683, 4.202, 18.542], [7.806, 2.412, 24.377], [8.916, 9.286, 19.887], [7.441, 5.868, 19.097], [4.726, 4.179, 20.327], [4.981, 7.693, 20.18], [5.059, 7.073, 15.306], [1.446, 7.914, 12.671], [2.556, 5.916, 24.371], [10.155, 7.598, 20.057], [10.247, 2.414, 24.32], [3.033, 3.979, 16.24], [7.808, 5.91, 24.372], [2.549, 9.415, 24.374], [10.201, 7.667, 22.363], [8.952, 7.663, 23.95], [8.696, 0.931, 18.67], [6.365, 9.411, 22.85], [0.827, 2.342, 20.78], [8.953, 0.66, 23.952], [8.864, 5.934, 20.536], [7.478, 4.158, 22.56], [6.703, 7.796, 19.099], [0.858, 9.519, 20.628], [3.699, 0.662, 23.95], [4.952, 0.661, 22.365], [7.481, 0.659, 22.564], [2.17, 2.389, 19.3], [4.952, 7.66, 22.363], [3.7, 7.664, 23.947], [3.702, 4.163, 23.951], [9.975, 0.618, 20.272], [3.468, 0.988, 18.536], [6.132, 5.865, 20.718], [1.116, 5.916, 22.844], [7.509, 9.621, 18.382], [0.891, 5.888, 20.528], [6.366, 5.91, 22.849], [7.48, 7.663, 22.562], [4.952, 4.162, 22.367], [10.203, 0.662, 22.364], [1.227, 7.846, 18.686], [10.248, 5.915, 24.317], [1.618, 4.672, 15.12], [8.645, 1.26, 14.502], [5.995, 9.489, 20.784], [2.23, 7.667, 22.556], [2.231, 0.666, 22.558], [6.089, 2.364, 20.68], [6.365, 2.408, 22.85], [7.411, 2.519, 19.076], [1.113, 9.416, 22.844], [9.144, 6.959, 18.235], [4.791, 0.607, 20.246], [10.244, 9.416, 24.319], [1.116, 2.415, 22.846], [2.554, 2.415, 24.376], [6.372, 8.766, 16.731], [3.686, 5.977, 20.214], [9.913, 3.693, 15.434], [3.665, 9.267, 19.846], [4.99, 9.411, 24.317], [8.953, 4.16, 23.947], [4.996, 2.411, 24.324], [4.998, 5.915, 24.323], [7.801, 9.412, 24.382], [2.23, 4.165, 22.56], [3.564, 2.367, 20.737], [10.018, 4.205, 20.228], [10.202, 4.161, 22.361], [2.102, 9.664, 18.63], [8.647, 9.964, 16.684], [0.82, 0.81, 18.644], [10.273, 7.642, 13.406], [9.076, 5.823, 16.212], [7.669, 9.573, 14.683], [5.476, 2.933, 14.708], [4.798, 2.602, 16.893], [6.143, 0.654, 18.701], [5.602, 0.082, 14.139], [7.69, 4.635, 13.625], [1.263, 3.443, 13.486], [9.25, 3.051, 13.262], [5.099, 1.668, 13.543], [6.291, 1.981, 12.37], [2.296, 5.814, 18.395], [2.798, 6.012, 14.354], [4.052, 7.879, 13.037], [0.087, 5.996, 14.11], [6.089, 4.148, 18.808], [4.452, 7.123, 17.93], [0.827, 5.795, 16.606], [10.177, 9.227, 14.11], [9.594, 1.586, 16.579], [3.553, 3.798, 18.672], [3.671, 1.167, 15.572], [7.165, 2.384, 16.991]]}, "run_times": ["melt and quench of 2 cells with the learned potential PET-MAD, 64 runs (170 atoms): 2,316 to 6,025 s each on 4 vCPUs (AMD EPYC, Intel Xeon).", "r²SCAN relaxation, 127 runs (170 atoms): 137 to 1,621 s each on 16 vCPUs (AMD EPYC, Intel Xeon).", "HSE06 single point, 4 runs (170 atoms): 528 to 2,302 s each on 16 vCPUs (AMD EPYC, Intel Xeon)."]}